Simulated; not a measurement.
{"formula": "C4H3BrN2O", "space_group": "P2_1/c", "property": "band gap under pressure", "method": {"name": "r²SCAN+rVV10, from cells of slightly less and more volume with the shape and atoms relaxed, at 0 K", "program": "dft", "known_error": "In our tests of r²SCAN on nine mostly stiff crystals without moments, the gap's dE/d ln V was on average 1.0 eV from the measured one and its dE/dP 7 meV per GPa, though a soft crystal's error per GPa can be many times that."}, "notes": ["Its molecules, chains or layers are only weakly bound to one another, so the modulus, and any slope per GPa, is rough.", "The remaining notes are on the crystal's structure and ground state.", "In a crystal of molecules, the gap in r²SCAN+rVV10 was typically 35 to 45% narrower than by G₀W₀ in our tests."], "caution": "Some of these results are doubtful; see the notes after them.", "values": {"gap_slope_with_pressure_meV_per_GPa": -50.6, "gap_slope_with_log_volume_eV": 0.78, "least_direct_gap_slope_with_log_volume_eV": 0.78, "hydrostatic_bulk_modulus_GPa": 15.4}, "structure": {"cell": {"a": 3.837, "b": 17.168, "c": 7.757, "beta": 105.06}, "sites": [["C", "4e", 0.0448, 0.0897, 0.2446], ["C", "4e", 0.1701, 0.2489, 0.2668], ["C", "4e", 0.1582, 0.6385, 0.3829], ["C", "4e", 0.3129, 0.1238, 0.3817], ["H", "4e", 0.2736, 0.7524, 0.4592], ["H", "4e", 0.3747, 0.6199, 0.4955], ["H", "4e", 0.4802, 0.088, 0.4869], ["O", "4e", 0.2144, 0.1801, 0.7737], ["N", "4e", 0.0965, 0.7152, 0.369], ["N", "4e", 0.3776, 0.1992, 0.3906], ["Br", "4e", 0.0451, 0.0182, 0.7603]], "relaxed_in": "r²SCAN+rVV10", "starting_structure": "a measured one from the Crystallography Open Database"}, "ground_state": {"method": "r²SCAN+rVV10", "program": "dft", "energy_above_hull_meV_per_atom": 261, "band_gap_eV": 2.56, "magnetic_order": "none"}, "notes_on_the_results": {"notes": ["With 2% less and more volume (steps of 0.02 in ln V), and the shape and atoms relaxed, the pressure changes by +0.33 and −0.28 GPa, which is a bulk modulus of 15.4 GPa. Each 1% of volume changes a by 0.60%, b by 0.22% and c by 0.31%, and the angles too.", "The r²SCAN+rVV10 gap changes by −16 meV when squeezed and by +15 meV when stretched, so dE/d ln V is 0.78 eV and dE/dP is −50.6 meV per GPa.", "The gap stays direct, so the least direct gap has nearly the same slope.", "Its elastic constants didn't settle whether the structure is mechanically stable, and these results are for it with its symmetry kept.", "A slope of under 1 eV in the volume is within the method's error, so even its sign is unsure.", "The remaining notes are on the crystal's structure and ground state.", "Its volume ends 6% smaller than in the measured structure from which it began. The calculation leaves out thermal and zero-point expansion."]}, "run_times": {"this_property": ["r²SCAN+rVV10 relaxation in a fixed cell, 7 runs (44 atoms, 100 k-points): from 27 s (1 step) to 2.4 min (9 steps) on 16 vCPUs (Intel Xeon), summing to 9.2 min.", "r²SCAN+rVV10 single point with band energies, 3 runs (44 atoms, 20 k-points, bands at 55 k-points): 15 to 30 s each on 16 vCPUs (Intel Xeon), summing to 60 s.", "Together these used 2.7 vCPU-hours."]}}